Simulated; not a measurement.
{"material": "PtPb₄ on 3C-SiC(001)", "family": "contacts to silicon carbide", "design": {"semiconductor": "3C-SiC", "face": "(001)", "contact": "PtPb4"}, "name": "PtPb₄ on 3C-SiC(001)", "semiconductor": "3C-SiC", "semiconductor_face": "(001)", "contact": "PtPb4", "contact_structure": "relaxed from COD 1539051", "contact_space_group": "P4/nbm", "spin": "none, so any magnetic order is left out", "terminating_element": null, "segregated_element": null, "method": "Periodic cells of alternating semiconductor and contact, each with two interfaces and its own orientation of the contact, which takes the strain. The learned potential PET-MAD chose each cell's endings and arrangement. Our DFT code then relaxed all but the semiconductor's middle in r²SCAN (PAW, 480 eV). A barrier joins r²SCAN's Fermi level to the bulk's HSE06 band edges through the electrostatic potential in that middle, with spin–orbit coupling in the valence edge. It and the interface energy are means of the cell's two interfaces. The interface energy is against the bulk semiconductor and the strained contact, whose strain energy is the learned potential's, at the chemical potentials given, which are in the middle of any range that is left free, and against the pure element for any added atoms. That with no reservoir has each cell at the potentials that favour it least, of those that the two crystals allow. A relaxation has settled once its forces are under 0.12 eV/Å and the next step promises under 0.03 eV, or once they are under 0.35 eV/Å and two steps have gained under 0.03 eV.", "check_against_measurements": {"summary": "This method failed its comparison with measurements on such contacts. Against 8 published barriers of cleanly laid or reacted contacts on bare 6H-SiC, it was 0.39 eV off (root mean square), and 0.18 eV too high on average. Seven more, on oxygen-covered 3C-SiC, were 0.71 eV too low. Over all 15, the difference between two contacts was 0.51 eV off, which is worse than the 0.41 eV of predicting none, and had the right sign in only 12 of 23 pairs that differ by 0.2 eV or more. Most compounds, and interface energies, are unchecked. The calculated gaps are 0.11 to 0.14 eV under the measured ones in Hara's thesis (Kyoto University). So these values are this method's, and aren't known to be a real contact's.", "properties": {}}, "notes": ["with one cell, the barrier is that of the arrangement found, and another search could give a different one", "every interface is clean and at 0 K; the search lets the outer 3 to 4 Å of each crystal mix, which for a reactive metal can take up most or all of the contact, as that may be only 11 Å thick", "the search is short and can miss the lowest arrangement, and the barriers have no image lowering or band bending", "the k-mesh is shifted to leave out the zone's centre, so states at a band's very edge aren't sampled; a negative barrier means that the Fermi level lies in the band, and its size is rough", "VASP supplied the band edges' small steps from the k-mesh to the true extrema, and the spin–orbit shift"], "electron_barrier_eV": 0.49, "hole_barrier_eV": 1.73, "hse06_band_gap_eV": 2.22, "interface_energy_J_per_m2": 0.98, "interface_energy_with_no_reservoir_J_per_m2": 1.6, "values_are": "means over the cells", "cells_without_a_result": 0, "barrier_standard_error_eV": 0.27, "barrier_standard_error_is": "from the 0.27 eV by which such a contact's cells usually scatter", "chemical_potentials_against_the_elements_eV": {"Si": -0.36, "C": -0.36, "Pt": -0.42, "Pb": -0.1}, "cells": [{"contact_face": "(110)", "contact_strains_percent": [1.4, -3.1], "area_angstrom2": 56.9, "formula": "C54Pb26Pt12Si60", "electron_barrier_eV": 0.49, "hole_barrier_eV": 1.73, "interface_energy_J_per_m2": 0.98, "k_mesh": [4, 4, 1], "largest_force_eV_per_angstrom": 0.075, "relaxation_settled": true, "thickest_mixed_layer_angstrom": 0.0, "contact_atoms": 38, "contact_atoms_over_3.6_angstrom_from_the_semiconductors": 26, "structure_from_the_learned_potential": {"lattice_angstrom": [[6.157, 0.0, 0.0], [0.0, 9.236, 0.0], [-1.155, 3.01, 39.439]], "species": ["Pb", "Pb", "Pb", "Pb", "Pb", "Pb", "Pb", "Pb", "Pt", "Pt", "Pt", "Pt", "Si", "Si", "Si", "Si", "Si", "Si", "C", "C", "C", "C", "C", "C", "Si", "Si", "Si", "Si", "Si", "Si", "C", "C", "C", "C", "C", "C", "Si", "Si", "Si", "Si", "Si", "Si", "C", "C", "C", "C", "C", "C", "Si", "Si", "Si", "Si", "Si", "Si", "C", "C", "C", "C", "C", "C", "Si", "Si", "Si", "Si", "Si", "Si", "C", "C", "C", "C", "C", "C", "Si", "Si", "Si", "Si", "Si", "Si", "C", "C", "C", "C", "C", "C", "Si", "Si", "Si", "Si", "Si", "Si", "C", "C", "C", "C", "C", "C", "Si", "Si", "Si", "Si", "Si", "Si", "C", "C", "C", "C", "C", "C", "Si", "Si", "Si", "Si", "Si", "Si", "C", "C", "C", "C", "C", "C", "Si", "Si", "Si", "Si", "Si", "Si", "Pt", "Pt", "Pt", "Pt", "Pb", "Pb", "Pb", "Pb", "Pb", "Pb", "Pb", "Pb", "Pt", "Pt", "Pb", "Pb", "Pb", "Pb", "Pb", "Pb", "Pb", "Pb", "Pt", "Pt", "Pb", "Pb"], "cartesian_positions_angstrom": [[1.648, 5.383, -16.353], [4.915, 3.855, -16.312], [4.19, 0.431, -16.04], [1.384, 8.326, -14.757], [2.462, 2.871, -14.382], [4.143, 6.567, -14.363], [5.937, 1.289, -12.879], [0.161, 4.876, -12.796], [0.02, 7.714, -12.206], [3.04, 7.831, -12.091], [3.114, 4.595, -12.044], [3.073, 1.491, -11.987], [4.635, 7.709, -10.42], [1.496, 7.713, -10.394], [4.706, 4.624, -10.358], [1.418, 1.532, -10.356], [1.515, 4.622, -10.335], [4.683, 1.532, -10.313], [4.635, 6.176, -9.283], [1.535, 6.177, -9.274], [1.508, 9.232, -9.257], [4.627, 9.219, -9.253], [1.522, 3.077, -9.259], [4.639, 3.088, -9.255], [3.086, 6.168, -8.192], [3.069, 9.235, -8.184], [3.079, 3.081, -8.181], [0.002, 6.171, -8.172], [6.15, 9.229, -8.151], [0.003, 3.084, -8.15], [3.078, 4.626, -7.097], [3.078, 7.699, -7.09], [3.077, 1.541, -7.092], [0.002, 4.63, -7.08], [-0.001, 7.695, -7.069], [6.155, 1.54, -7.073], [1.542, 4.623, -5.991], [4.616, 4.622, -5.993], [4.615, 7.696, -5.987], [1.541, 7.696, -5.988], [1.54, 1.54, -5.989], [4.615, 1.541, -5.988], [1.541, 3.081, -4.904], [1.541, 6.159, -4.9], [1.541, 0.0, -4.901], [4.616, 3.082, -4.903], [4.615, 6.157, -4.901], [4.615, 0.001, -4.901], [3.079, 0.0, -3.81], [3.079, 3.079, -3.81], [3.079, 6.157, -3.81], [6.157, 0.0, -3.81], [6.157, 3.079, -3.81], [6.157, 6.157, -3.81], [3.079, 1.539, -2.721], [3.079, 4.618, -2.721], [3.079, 7.696, -2.721], [6.157, 1.539, -2.721], [6.157, 4.618, -2.721], [6.157, 7.696, -2.721], [4.618, 7.696, -1.633], [4.618, 1.539, -1.633], [4.618, 4.618, -1.633], [1.539, 7.696, -1.633], [1.539, 1.539, -1.633], [1.539, 4.618, -1.633], [4.618, 0.0, -0.544], [4.618, 3.079, -0.544], [4.618, 6.157, -0.544], [1.539, 0.0, -0.544], [1.539, 3.079, -0.544], [1.539, 6.157, -0.544], [0.0, 6.157, 0.544], [0.0, 0.0, 0.544], [0.0, 3.079, 0.544], [3.079, 6.157, 0.544], [3.079, 0.0, 0.544], [3.079, 3.079, 0.544], [0.0, 7.696, 1.633], [0.0, 1.539, 1.633], [0.0, 4.618, 1.633], [3.079, 7.696, 1.633], [3.079, 1.539, 1.633], [3.079, 4.618, 1.633], [1.539, 4.618, 2.721], [1.539, 7.696, 2.721], [1.539, 1.539, 2.721], [4.618, 4.618, 2.721], [4.618, 7.696, 2.721], [4.618, 1.539, 2.721], [1.539, 6.157, 3.81], [1.539, 0.0, 3.81], [1.539, 3.079, 3.81], [4.618, 6.157, 3.81], [4.618, 0.0, 3.81], [4.618, 3.079, 3.81], [3.079, 3.075, 4.896], [3.079, 6.155, 4.898], [3.078, 0.002, 4.902], [6.157, 3.078, 4.896], [6.157, 6.152, 4.9], [6.158, 0.001, 4.899], [3.078, 4.61, 5.984], [6.155, 7.696, 5.99], [3.077, 7.695, 5.993], [6.157, 1.543, 5.992], [0.002, 4.609, 5.994], [3.079, 1.543, 5.998], [4.618, 7.695, 7.078], [4.612, 4.602, 7.072], [1.535, 7.692, 7.078], [1.548, 4.605, 7.076], [1.535, 1.548, 7.084], [4.623, 1.543, 7.086], [4.609, 6.141, 8.147], [1.541, 6.143, 8.157], [1.523, 0.006, 8.16], [4.619, 0.003, 8.17], [4.623, 3.076, 8.192], [1.552, 3.079, 8.194], [6.147, 6.056, 9.229], [3.063, 9.26, 9.234], [3.082, 6.15, 9.26], [6.154, 0.005, 9.291], [0.009, 3.165, 9.296], [3.09, 3.036, 9.31], [6.09, 7.626, 10.95], [2.988, 7.692, 10.977], [3.204, 4.649, 11.026], [0.106, 1.564, 11.012], [3.414, 1.387, 11.677], [0.472, 4.727, 11.734], [1.137, 8.384, 13.39], [4.168, 6.976, 13.441], [3.693, 3.828, 13.797], [0.322, 2.2, 13.892], [3.732, 0.695, 15.375], [0.59, 5.426, 15.355], [2.18, 7.65, 16.072], [2.086, 3.02, 15.991], [3.738, 5.364, 16.732], [0.57, 0.662, 16.815], [0.602, 6.963, 18.509], [3.746, 2.368, 18.345], [0.607, 3.707, 18.401], [3.711, 8.305, 18.488], [3.801, 5.319, 20.223], [0.585, 0.78, 20.216], [2.247, 3.011, 20.68], [2.127, 7.625, 20.857], [3.725, 0.72, 21.603], [0.656, 5.187, 21.7]]}, "structure_relaxed_in_r2scan": {"lattice_angstrom": [[6.157, 0.0, 0.0], [0.0, 9.236, 0.0], [-1.214, 2.894, 39.29]], "species": ["Pb", "Pb", "Pb", "Pb", "Pb", "Pb", "Pb", "Pb", "Pt", "Pt", "Pt", "Pt", "Si", "Si", "Si", "Si", "Si", "Si", "C", "C", "C", "C", "C", "C", "Si", "Si", "Si", "Si", "Si", "Si", "C", "C", "C", "C", "C", "C", "Si", "Si", "Si", "Si", "Si", "Si", "C", "C", "C", "C", "C", "C", "Si", "Si", "Si", "Si", "Si", "Si", "C", "C", "C", "C", "C", "C", "Si", "Si", "Si", "Si", "Si", "Si", "C", "C", "C", "C", "C", "C", "Si", "Si", "Si", "Si", "Si", "Si", "C", "C", "C", "C", "C", "C", "Si", "Si", "Si", "Si", "Si", "Si", "C", "C", "C", "C", "C", "C", "Si", "Si", "Si", "Si", "Si", "Si", "C", "C", "C", "C", "C", "C", "Si", "Si", "Si", "Si", "Si", "Si", "C", "C", "C", "C", "C", "C", "Si", "Si", "Si", "Si", "Si", "Si", "Pt", "Pt", "Pt", "Pt", "Pb", "Pb", "Pb", "Pb", "Pb", "Pb", "Pb", "Pb", "Pt", "Pt", "Pb", "Pb", "Pb", "Pb", "Pb", "Pb", "Pb", "Pb", "Pt", "Pt", "Pb", "Pb"], "cartesian_positions_angstrom": [[1.906, 5.467, -16.24], [5.029, 3.97, -16.211], [4.566, 0.663, -16.161], [1.58, 8.55, -14.596], [2.679, 2.972, -14.036], [4.465, 6.981, -14.465], [5.925, 1.422, -12.914], [0.095, 4.83, -12.862], [0.012, 7.717, -12.182], [3.05, 7.696, -12.083], [3.086, 4.862, -11.988], [3.056, 1.255, -11.972], [4.638, 7.689, -10.389], [1.503, 7.698, -10.37], [4.704, 4.616, -10.353], [1.417, 1.513, -10.36], [1.477, 4.633, -10.334], [4.675, 1.501, -10.325], [4.643, 6.164, -9.265], [1.515, 6.174, -9.254], [1.499, 9.217, -9.248], [4.63, 9.201, -9.246], [1.512, 3.07, -9.286], [4.633, 3.065, -9.283], [3.081, 6.155, -8.196], [3.065, 9.227, -8.189], [3.071, 3.07, -8.211], [-0.003, 6.166, -8.152], [6.148, 9.214, -8.142], [-0.004, 3.073, -8.166], [3.076, 4.61, -7.106], [3.075, 7.69, -7.088], [3.073, 1.537, -7.1], [-0.003, 4.613, -7.081], [-0.004, 7.689, -7.052], [6.152, 1.536, -7.076], [1.541, 4.614, -5.997], [4.612, 4.614, -5.997], [4.61, 7.693, -5.985], [1.541, 7.691, -5.985], [1.539, 1.537, -5.994], [4.61, 1.538, -5.995], [1.541, 3.077, -4.903], [1.542, 6.151, -4.9], [1.542, -0.001, -4.9], [4.614, 3.077, -4.903], [4.613, 6.152, -4.9], [4.613, 0.0, -4.9], [3.079, 0.0, -3.81], [3.079, 3.079, -3.81], [3.079, 6.157, -3.81], [6.157, 0.0, -3.81], [6.157, 3.079, -3.81], [6.157, 6.157, -3.81], [3.079, 1.539, -2.721], [3.079, 4.618, -2.721], [3.079, 7.696, -2.721], [6.157, 1.539, -2.721], [6.157, 4.618, -2.721], [6.157, 7.696, -2.721], [4.618, 7.696, -1.633], [4.618, 1.539, -1.633], [4.618, 4.618, -1.633], [1.539, 7.696, -1.633], [1.539, 1.539, -1.633], [1.539, 4.618, -1.633], [4.618, 0.0, -0.544], [4.618, 3.079, -0.544], [4.618, 6.157, -0.544], [1.539, 0.0, -0.544], [1.539, 3.079, -0.544], [1.539, 6.157, -0.544], [0.0, 6.157, 0.544], [0.0, 0.0, 0.544], [0.0, 3.079, 0.544], [3.079, 6.157, 0.544], [3.079, 0.0, 0.544], [3.079, 3.079, 0.544], [0.0, 7.696, 1.633], [0.0, 1.539, 1.633], [0.0, 4.618, 1.633], [3.079, 7.696, 1.633], [3.079, 1.539, 1.633], [3.079, 4.618, 1.633], [1.539, 4.618, 2.721], [1.539, 7.696, 2.721], [1.539, 1.539, 2.721], [4.618, 4.618, 2.721], [4.618, 7.696, 2.721], [4.618, 1.539, 2.721], [1.539, 6.157, 3.81], [1.539, 0.0, 3.81], [1.539, 3.079, 3.81], [4.618, 6.157, 3.81], [4.618, 0.0, 3.81], [4.618, 3.079, 3.81], [3.078, 3.075, 4.898], [3.078, 6.16, 4.901], [3.078, 0.004, 4.906], [6.157, 3.077, 4.9], [6.157, 6.156, 4.902], [6.157, 0.004, 4.903], [3.078, 4.613, 5.978], [6.154, 7.699, 5.992], [3.074, 7.701, 5.999], [6.157, 1.546, 5.995], [0.0, 4.612, 5.992], [3.078, 1.544, 6.004], [4.619, 7.7, 7.088], [4.607, 4.61, 7.07], [1.528, 7.698, 7.089], [1.549, 4.615, 7.073], [1.532, 1.548, 7.097], [4.623, 1.545, 7.095], [4.595, 6.141, 8.147], [1.538, 6.145, 8.158], [1.509, 0.013, 8.179], [4.622, 0.012, 8.183], [4.625, 3.085, 8.186], [1.558, 3.09, 8.189], [6.135, 6.083, 9.217], [3.059, 9.159, 9.226], [3.07, 6.169, 9.265], [6.145, 0.006, 9.325], [0.015, 3.181, 9.28], [3.095, 3.1, 9.292], [6.024, 7.601, 10.956], [2.977, 7.682, 11.006], [3.187, 4.65, 11.042], [0.125, 1.63, 11.019], [3.432, 1.343, 11.632], [0.468, 4.806, 11.758], [1.072, 8.366, 13.319], [4.046, 6.907, 13.439], [3.665, 3.776, 13.762], [0.419, 2.235, 13.853], [3.802, 0.742, 15.202], [0.58, 5.412, 15.309], [2.21, 7.67, 15.897], [2.12, 3.05, 15.994], [3.717, 5.395, 16.783], [0.655, 0.654, 16.771], [0.678, 6.945, 18.446], [3.742, 2.288, 18.251], [0.618, 3.704, 18.383], [3.728, 8.322, 18.352], [3.854, 5.31, 20.101], [0.687, 0.742, 20.09], [2.31, 2.976, 20.576], [2.236, 7.613, 20.744], [3.853, 0.668, 21.605], [0.686, 5.204, 21.665]]}}], "notes_on_the_results": {"notes": ["the search could add or remove atoms at the chemical potentials given, as if from a reservoir, and the interface energy includes what that gained; had the two crystals been their only source, with pure elements left over, the same cells would give 1.60 J/m², or less if those elements reacted in turn"]}, "run_times": ["structure search with the learned potential PET-MAD, 3 runs (132 to 152 atoms): 475 to 557 s each on 16 vCPUs (AMD EPYC).", "r²SCAN relaxation in our DFT code (152 atoms): 150 s on 16 vCPUs (AMD EPYC).", "r²SCAN single point in our DFT code (152 atoms): 798 s on 16 vCPUs (Intel Xeon)."]}